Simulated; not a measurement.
{"formula": "MgNbMn4", "space_group": "F-43m", "property": "relaxed structure and formation energy", "method": {"name": "r²SCAN", "program": "dft", "known_error": "On magnetic metals in our tests, it missed measured formation enthalpies by 0.08 eV per atom and volumes by 2% on average. Its competing phases and elements may have used any of our builds. Put on one zero, their energies agreed within 0.13 meV per atom in nine of ten, but about one magnetic run in fifty ended in another state."}, "notes": ["A learned potential took the relaxation's first steps, and DFT finished it. No distortion of lower symmetry was looked for, except any that an order of spins or orbitals brings, so the crystal may be unstable against one.", "The hull is built from a list of measured and predicted phases of these elements, in the same method. Most of those were relaxed by a learned potential and then loosely by DFT, which in a few left the potential's cell as it was.", "In our tests the cohesive energies of 22 transition metals missed by 0.4 eV per atom on average, and a compound carries its elements' errors in proportion.", "The states at the Fermi level are averaged over about 0.1 eV.", "The formation energy is relative to hcp Mg, bcc Nb and antiferromagnetic δ-Mn (lower in r²SCAN than its usual form).", "Our list of phases has no other structure of this formula, so none was compared.", "r²SCAN can give a metal moments that are too large, or that the real one lacks, and can choose the wrong order."], "caution": "Some of these results are doubtful; see the notes after them.", "values": {"formation_energy_eV_per_atom": 0.088, "energy_above_hull_meV_per_atom": 109, "cohesive_energy_eV_per_atom": 3.42, "band_gap_eV": 0.0, "states_at_fermi_level_per_eV_per_atom": 0.58, "unenhanced_sommerfeld_coefficient_mJ_per_K2_per_mol_of_atoms": 1.37, "density_g_per_cm3": 6.42, "volume_Å3_per_atom": 14.54, "magnetic_order": "antiferromagnetic", "kind_of_order_is_decided_in_this_method": true, "net_moment_μB_per_formula_unit": 0.0, "dimensions_of_bonding": 3, "is_polar": false, "nearest_neighbours_Å": {"Mn–Mn": 2.48, "Mg–Mn": 2.92, "Nb–Mn": 2.92}, "neighbours": {"Mg": "12 Mn at 2.92 Å and 4 Nb at 3.05 Å", "Nb": "12 Mn at 2.92 Å and 4 Mg at 3.05 Å", "Mn": "6 Mn (3 at 2.48 and 3 at 2.50 Å), 3 Mg at 2.92 Å and 3 Nb at 2.92 Å [icosahedron]"}, "lowest_mixture_of_other_formulas": [{"formula": "NbMn2", "space_group": "Ama2", "share_of_atoms": 0.5, "formation_energy_eV_per_atom": -0.037}, {"formula": "MgMn", "space_group": "Fd-3m", "share_of_atoms": 0.333, "formation_energy_eV_per_atom": -0.008, "structure_is_by_analogy": true}, {"formula": "Mn", "share_of_atoms": 0.167}], "energy_above_that_mixture_meV_per_atom": 109}, "structure": {"cell": {"a": 7.04}, "sites": [["Mg", "4a", 0, 0, 0], ["Nb", "4c", 0.25, 0.25, 0.25], ["Mn", "16e", 0.6257, 0.6257, 0.6257]], "relaxed_in": "r²SCAN", "before_relaxation": {"source": "a calculated one from the Alexandria database", "space_group": "F-43m", "cell": {"a": 6.804}, "sites": [["Mg", "4a", 0, 0, 0], ["Nb", "4c", 0.25, 0.25, 0.25], ["Mn", "16e", 0.6254, 0.6254, 0.6254]]}}, "notes_on_the_results": {"notes": ["In its magnetic order, a distortion strains the crystal by up to 0.5% and shifts atoms by up to 0.03 Å, which is averaged out in the structure that is given."]}, "run_times": {"relaxation_and_ground_state": ["The learned potential PET-OMat, first guess at the structure, which DFT may not use (6 atoms): 9 s on 4 vCPUs (AMD EPYC).", "r²SCAN single point, 3 runs (6 atoms, spin-polarised): from 18 s (8×8×8 k-mesh, light settings) to 37 s (5×5×5 k-mesh) on 4 vCPUs (AMD EPYC), summing to 75 s.", "r²SCAN relaxation (6 atoms, 8×8×8 k-mesh, spin-polarised, 6 steps): 21 s on 4 vCPUs (AMD EPYC).", "r²SCAN relaxation, 3 runs (spin-polarised): from 15 s (6 atoms, 8×8×8 k-mesh, 7 steps) to 30 s (12 atoms, 256 k-points, 8 steps) on 16 vCPUs (AMD EPYC), summing to 63 s.", "r²SCAN single point, 19 runs: from 6 s (6 atoms, 8×8×8 k-mesh, light settings) to 35 s (12 atoms, 256 k-points, spin-polarised, light settings) on 4 vCPUs (AMD EPYC), summing to 5.3 min.", "r²SCAN single point, 6 runs (12 atoms, spin-polarised): from 11 s (256 k-points, light settings) to 25 s (490 k-points) on 16 vCPUs (AMD EPYC), summing to 94 s.", "r²SCAN single point with band energies (12 atoms, 490 k-points, bands at 144 k-points, spin-polarised): 35 s on 16 vCPUs (AMD EPYC).", "Together these used 80 vCPU-minutes."]}}